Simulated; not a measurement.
{"title": "Infrared bands before and after a step. H* + Cl* → HCl(g), at neighbouring atoms of two dimers in one row (Si–H and Ge–Cl) on Si(001)-2×1", "sort": "recombinative desorption", "process": "epitaxy on Si from the vapour, or its doping, pretreatment or contamination", "equation": "H* + Cl* → HCl(g)", "surface": "Si(001)-2×1: rows of dimers, eight to a cell. It is clean but for the reacting site. The site is neighbouring atoms of two dimers in one row (Si and Ge), of which the first bears H and the second Cl. In the equation, * marks a group on the surface.", "series": [{"series": "recombinative desorption, as the reaction changes (crystal: Si; face: (001)-2×1; cover of the other sites: none; site: neighbouring atoms of two dimers in one row; site's atoms: Si and Ge)", "what_changes": "the reaction", "here": "H* + Cl* → HCl(g), at neighbouring atoms of two dimers in one row (Si–H and Ge–Cl)"}, {"series": "recombinative desorption, as the site changes (reaction: H* + Cl* → HCl(g); crystal: Si; face: (001)-2×1; cover of the other sites: none; site's atoms: Si and Ge)", "what_changes": "the site", "here": "at neighbouring atoms of two dimers in one row (Si–H and Ge–Cl)"}, {"series": "recombinative desorption, as the cover of the other sites changes (reaction: H* + Cl* → HCl(g); crystal: Si; face: (001)-2×1; at neighbouring atoms of two dimers in one row (Si–H and Ge–Cl))", "what_changes": "the cover of the other sites", "here": "none"}], "method": {"structures": "The slab has 7 atomic layers, and was built at the bulk's r²SCAN+rVV10 lattice constants. Its lowest two layers are held, as is the underside's ending of H. The top's reconstruction and cover were chosen, and weren't tested against others. A learned potential (or in a few steps a rule) proposed the step's product, and r²SCAN+rVV10 in our DFT code relaxed it and the surface before the step. Lower forms may exist. The periodic cell is 15.37 by 15.37 Å at 90°, with about 10 Å of vacuum along z. For this record each method relaxed all but the 64 held atoms again, in that same cell, by our quasi-Newton optimiser on VASP's forces, to 0.015 eV/Å unless a doubt says otherwise.", "dft": "Plane-wave PAW DFT in VASP 6.6.1, with a cutoff of 520 eV, the single k-point (0.25, 0.25), Gaussian smearing of 0.02 eV, a dipole correction, and no spin unless a note says so. A value is r²SCAN+rVV10's unless it names another method.", "vibrations": "Each method's force constants are from central differences of its forces, at ±0.03 Å, or ±0.015 Å for an H on C, N, O, F or another H. Only the atoms whose positions are listed move: the added and the reacting groups, some other groups whose bond to H the step stretches, shortens or turns, and some of the atoms that hold them. The others are held in place, and atoms that a translation of the slab relates share their constants.", "bands": "A band gathers nearby modes with one assignment, and gives their summed intensity and their mean wavenumber, weighted by the intensities of r²SCAN+rVV10's modes. Another method's modes, and those with every moving H replaced by D, are matched by overlap, and left out where that is poor. Modes under 300 cm⁻¹ aren't given, nor the slab's own, nor most that are dark because like groups move out of phase. A band's coupling is the kinetic energy that the held neighbours would have as free masses, as a share of its own. It's stated from 4%, where the band is less sure, and the band is left out from 8%, or from 30% for a ligand's own motion. Some that are given still lie among the slab's own phonons, and would mix with them.", "assignments": "Our code makes the assignments, by each bond's share of the potential energy and the bends' kinetic energies. Shares are rough for bends, and for bonds in a ring or a bridge, so a name with a share under half is unsure too. “On” lists a group's bonded neighbours, and a dash says nothing of a bond's order. A force constant is the Cartesian one between the bond's two atoms, along the bond, and not a valence one.", "intensities": "An intensity is the usual double-harmonic one, per mole of cells, for only the named directions of the field. The normal one is from the slope of the whole cell's dipole, so it includes the slab's screening, and is that for a field in the vacuum. That slope is found from the forces in fields of ±0.1 V/Å. No in-plane one is given for a structure with spin, a gap under 0.5 eV or Born charges that failed our checks, where a band that looks weak may be strong for a field along the surface.", "anharmonicity": "“With anharmonicity” is an estimate for stretches of H, which takes each bond as a Morse oscillator whose exponent is from DFT's forces at ±0.06 Å, with one exponent for all of a carbon's H. It's rough for hydrogen-bonded groups."}, "known_errors": ["Against 31 measured bands of groups on semiconductors, r²SCAN+rVV10's wavenumbers (with anharmonicity for stretches of H, and otherwise harmonic) are a median 0.6% off, or 12 cm⁻¹, with 12 too high. 30 are within 6%, and the worst is 7% off. Of 23 differences of 20 cm⁻¹ or more between like bands, 23 have the right sign, and their median error is 30%. That passed our marks, which were a median of 2.5%, nine in ten within 6%, four signs in five, and differences to 50%.", "Intensities weren't checked on surfaces. In 21 measured bands of 8 small gases, r²SCAN+rVV10's are a median 18% off, and lie between 0.7 and 1.6 times the measured ones, which are themselves unsure by 10 to 20%.", "On 10 structures, letting one more shell of atoms move moved the bands above 1200 cm⁻¹ by a median of under 0.1% (at most 0.9%), and moved or split the lower ones by a median 0.7% (at most 7.4%). The former's intensities of over 10 km/mol changed by a median of under 1% (at most 87%).", "On 10 structures, a cutoff of 800 eV with finer grids (or on a metal a finer k-mesh and semicore shells) moved the bands above 1200 cm⁻¹ by a median 0.4% (at most 0.9%), and moved or split the lower ones by a median 0.2% (at most 2.1%). The former's intensities of over 10 km/mol changed by a median 3% (at most 25%).", "Wavenumbers are unscaled, and are for this one structure at rest, with its periodic images moving in phase. Overtones, Fermi resonances, line widths, temperature, other conformers and sites, and coupling to groups that are held are all left out."], "before_the_step": {"moving_atoms": "GeSiHCl", "modes_given": "4 of 12", "bands": [{"assignment": "Si–H stretch of SiH on three Si", "at": "Si11", "modes": 1, "harmonic_per_cm": {"r²SCAN+rVV10": 2177, "rev-vdW-DF2": 2097, "PBEsol": 2107}, "with_anharmonicity_per_cm": 2097, "harmonic_with_D_per_cm": 1566, "normal_intensity_km_per_mol": {"r²SCAN+rVV10": 7.9, "rev-vdW-DF2": 8.2, "PBEsol": 6.2}, "bond_Å": {"r²SCAN+rVV10": 1.489, "rev-vdW-DF2": 1.503, "PBEsol": 1.504}, "force_constant_eV_per_Å2": 16.4}, {"assignment": "bend of SiH on three Si", "at": "Si11", "modes": 2, "harmonic_per_cm": {"r²SCAN+rVV10": 600, "rev-vdW-DF2": 574, "PBEsol": 563}, "range_per_cm": [591, 609], "harmonic_with_D_per_cm": 445, "normal_intensity_km_per_mol": {"r²SCAN+rVV10": 0.0, "rev-vdW-DF2": 0.0, "PBEsol": 0.0}}, {"assignment": "Ge–Cl stretch of Cl on Ge", "at": "Cl146", "modes": 1, "harmonic_per_cm": {"r²SCAN+rVV10": 372, "rev-vdW-DF2": 351, "PBEsol": 365}, "harmonic_with_D_per_cm": 372, "normal_intensity_km_per_mol": {"r²SCAN+rVV10": 18, "rev-vdW-DF2": 16, "PBEsol": 18}, "bond_Å": {"r²SCAN+rVV10": 2.201, "rev-vdW-DF2": 2.225, "PBEsol": 2.2}, "force_constant_eV_per_Å2": 10.7}], "agreement": "rev-vdW-DF2's wavenumbers lie a mean 4.6% below r²SCAN+rVV10's. PBEsol's wavenumbers lie a mean 3.8% below r²SCAN+rVV10's.", "positions_Å": "Si11 8.32 7.67 13.70; Ge15 8.54 11.54 13.75; H145 8.01 7.66 15.15; Cl146 7.49 11.55 15.69"}, "difference_spectrum": {"about": "r²SCAN+rVV10's harmonic spectrum of the moving groups alone, after the step less before, for a field along the normal, with Gaussian lines 20 cm⁻¹ wide at half height. These are its largest peaks above 950 cm⁻¹ that come from the bands given, each as the km/mol of one line of the same height. A band that only shifts makes a loss beside a gain, though one of the two can be too low or too weak to be listed. Gases aren't included. Nor are any groups that were held, whose intensities can change by as much or more, as an adsorbate screens or turns them.", "peaks": [{"per_cm": 2177, "loss": 7.9, "mostly": "Si–H stretch of SiH on three Si"}]}, "notes": ["No bands were calculated after the step, where the reacting site has only bare atoms."], "run_times": ["r²SCAN+rVV10 relaxation in VASP, after a rough warm-up in PBEsol (146 atoms): 800 s on 32 vCPUs (AMD EPYC).", "r²SCAN+rVV10 force constants and dipole derivatives by finite differences in VASP, after a rough warm-up in PBEsol (146 atoms): 7,528 s on 32 vCPUs (AMD EPYC).", "r²SCAN+rVV10 forces in two fields along the normal in VASP, after a rough warm-up in PBEsol (146 atoms): 1,476 s on 32 vCPUs (AMD EPYC).", "rev-vdW-DF2 relaxation in VASP, after a rough warm-up in PBEsol (146 atoms): 2,012 s on 16 vCPUs (AMD EPYC).", "rev-vdW-DF2 force constants and dipole derivatives by finite differences in VASP, after a rough warm-up in PBEsol (146 atoms): 9,605 s on 16 vCPUs (AMD EPYC).", "rev-vdW-DF2 forces in two fields along the normal in VASP, after a rough warm-up in PBEsol (146 atoms): 1,090 s on 16 vCPUs (AMD EPYC).", "PBEsol relaxation in VASP, after a rough warm-up in PBEsol (146 atoms): 1,272 s on 16 vCPUs (AMD EPYC).", "PBEsol force constants and dipole derivatives by finite differences in VASP, after a rough warm-up in PBEsol (146 atoms): 4,234 s on 16 vCPUs (AMD EPYC).", "PBEsol forces in two fields along the normal in VASP, after a rough warm-up in PBEsol (146 atoms): 770 s on 16 vCPUs (AMD EPYC)."]}